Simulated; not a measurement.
{"material": "amorphous SiO₂/largely crystalline HfO₂ with an oxide layer of 50% Ge and 50% V, at 3.6×10¹⁴ cations/cm²", "family": "thinner and thicker dipole layers between amorphous silica and largely crystalline hafnia", "design": {"dopant": "V", "codopant": "Ge", "share": 50, "cations": 4}, "added_cations_1e14_per_cm2": {"Ge": 1.81, "V": 1.81}, "method": "Learned potentials made this structure. NEP89 quenched the two films, and PET-MAD relaxed them, and then, with every mass set to 25 u, melted the middle of the stack at 5000 K, held it at 3200 K for 4.5 ps, cooled it to 1400 K in 9 ps and then to 100 K, and relaxed it. r²SCAN at 500 eV (PAW, Γ point, dipole correction) then relaxed it for up to 12 steps, towards 0.12 eV/Å. Atoms tagged 0 stayed where the potentials put them, and those tagged 2 moved as one body. The undoped stacks' and crystalline oxides' values were calculated beforehand in the DFT code, with the same PAW files. A threshold shift is the vacuum step of a blank, which is the same stack with a layer of HfO₂, less this stack's. The blank's layer has as many cations as this one. What HSE06 adds to the blank is taken from a blank with eight. No cell was tested for whether bonds still join the silica to the hafnia.", "check_against_measurements": "At this dose the method failed its check. With La, Al and Y, mean shifts from the blank were 0.165 V off, where predicting no shift gives 0.166, though the three came out in the measured order. From the stack with no layer, which wasn't the check's zero, they were 0.05 V off. The measured values were interpolated or scaled from other doses, and the other elements and quantities are unchecked at this one. No measured shift was compared for Ge. No measured shift was compared for V.", "limits": "There is no silicon channel, gate metal or fixed charge, and the layer was put at the interface by hand. The potentials have no explicit long-range electrostatics. PET-MAD's energies favour large dipoles more than r²SCAN's do, so it probably exaggerates differences between layers. The slab's free faces can set its gap. The melt's height is fixed by an assumed volume for each oxide, which the added thickness mostly repeats.", "note": "This is one small glass. Its step scatters from glass to glass by 0.6 to 1.2 V, depending on the layer, so only the mean of many is a prediction. A state's shares are as the DFT code divides it among the atoms, and another division would give other shares.", "zero_of_the_shifts": "The blank only adds HfO₂ to HfO₂, which should shift nothing, yet its vacuum step lies 0.21 ± 0.05 V from that of the stack with no layer, for an unknown cause. So the zero of these shifts is unsure by about that much, and those from the blank were mostly more negative than the measured ones. This layer's mean shift is negative from the blank and positive from the stack with no layer, so the calculation doesn't show which way it moves a threshold.", "threshold_shift_of_all_cells_V": {"mean": -0.14, "standard_error": 0.072, "cells": 121, "mean_from_the_stack_with_no_layer": 0.063}, "r2SCAN": {"vacuum_step_hafnia_less_silica_eV": -2.264, "slab_gap_eV": 2.298, "highest_filled_state_shares": {"Si": 0.0, "O": 0.95, "Hf": 0.04, "V": 0.0, "Ge": 0.0}, "lowest_empty_state_shares": {"Si": 0.0, "O": 0.25, "Hf": 0.02, "V": 0.71, "Ge": 0.02}, "threshold_shift_V": 0.52, "largest_force_left_eV_per_angstrom": 0.07, "dopants": {"Ge": {"effective_coordination_number": 3.97, "oxygen_bond_angstrom": 1.776, "share_of_its_oxygens_on_Si": 0.29, "share_of_its_oxygens_on_Hf": 0.43}, "V": {"effective_coordination_number": 3.44, "oxygen_bond_angstrom": 1.689, "share_of_its_oxygens_on_Si": 0.12, "share_of_its_oxygens_on_Hf": 0.62}}, "Si_O_Si_bridges": 45, "oxygens_on_one_Si": 6, "O_O_bonds": 0}, "structure_from_the_learned_potentials": {"cell_angstrom": [10.5, 10.5, 28.0], "elements": "Si O O O O O O Si O Si O O Si O Si Si O O O O O O O Si O Si Si Si O Si O O Si O Si O O O Si Si O O O O O O Si Si O O O O O O Si Si O O O O O Si Si O O O O Si O Si O Si O Hf Hf O Hf Hf Hf O O Hf Hf O O Hf Hf O Hf O O O O O O O Hf O Hf Hf O O O Hf O O O O O O Hf O O Hf O O O Hf O O O Hf O O O Hf O Hf O O O O O O O Hf Hf O Hf Hf O O O O O O O O V Ge O Ge O O V O O", "tags": "0001010101010001011001101010100111000001011010011110001100101100101111101222212122212212112121222111122122112211111112222221122111212121122121111111111111111", "positions_angstrom": [[4.192, 7.309, 6.222], [10.113, 2.678, 6.898], [5.676, 0.878, 5.1], [4.334, 2.754, 12.985], [7.445, 2.252, 6.605], [3.841, 8.004, 11.94], [2.158, 2.069, 6.376], [4.76, 9.278, 11.445], [2.629, 6.923, 5.994], [8.814, 1.559, 14.085], [1.363, 6.406, 8.322], [2.276, 6.148, 10.804], [7.486, 5.762, 8.556], [6.693, 7.176, 8.443], [5.198, 10.013, 5.919], [8.449, 0.27, 9.748], [8.448, 8.192, 6.355], [7.764, 5.565, 10.136], [9.24, 7.614, 11.46], [10.499, 6.681, 5.955], [5.989, 3.708, 5.232], [3.212, 2.615, 10.734], [0.819, 8.172, 10.1], [3.377, 1.341, 7.172], [7.834, 8.496, 16.13], [1.363, 6.176, 6.695], [0.747, 0.836, 12.125], [5.959, 2.256, 5.982], [5.979, 9.411, 12.515], [1.162, 3.162, 7.058], [6.44, 9.789, 6.94], [9.01, 5.016, 12.32], [1.081, 6.597, 9.855], [9.702, 10.207, 10.568], [8.837, 1.728, 7.203], [5.156, 6.067, 5.862], [8.263, 9.516, 8.758], [6.666, 4.734, 7.602], [5.213, 7.354, 9.06], [9.058, 5.999, 11.074], [4.788, 8.552, 5.316], [4.093, 0.269, 11.521], [4.756, 6.221, 10.119], [4.737, 2.256, 7.082], [7.365, 0.363, 10.943], [1.644, 3.34, 8.614], [6.424, 5.077, 6.008], [7.293, 10.345, 12.522], [7.378, 1.268, 13.329], [2.112, 1.353, 12.842], [8.695, 2.985, 14.843], [8.926, 6.031, 7.873], [8.643, 1.626, 8.81], [3.774, 10.405, 6.588], [3.497, 1.7, 12.07], [4.696, 4.272, 13.348], [4.245, 7.67, 7.819], [7.83, 5.786, 5.507], [5.213, 8.774, 9.952], [1.404, 4.589, 6.371], [0.159, 8.936, 15.044], [10.323, 8.844, 11.178], [8.938, 6.659, 6.362], [8.978, 0.225, 6.59], [9.998, 1.487, 12.959], [2.813, 1.052, 8.669], [10.363, 5.631, 10.22], [2.093, 2.14, 9.665], [0.914, 1.494, 10.591], [3.719, 6.481, 11.374], [3.875, 5.4, 12.551], [8.029, 9.513, 7.148], [5.583, 0.383, 16.883], [9.613, 1.512, 22.473], [4.365, 9.345, 21.372], [0.867, 7.906, 22.897], [6.114, 1.51, 22.474], [8.001, 4.643, 13.929], [9.613, 6.761, 22.472], [4.716, 9.488, 19.135], [2.615, 8.228, 21.08], [7.863, 9.348, 21.376], [2.615, 6.758, 22.469], [0.58, 6.835, 19.279], [0.861, 5.465, 22.839], [0.864, 4.094, 21.371], [9.786, 5.264, 18.726], [7.859, 5.468, 22.846], [2.65, 10.149, 18.655], [3.641, 2.782, 16.646], [7.865, 2.66, 22.9], [1.439, 1.355, 18.751], [6.115, 2.98, 21.084], [8.273, 6.412, 14.589], [7.866, 7.909, 22.9], [4.364, 7.906, 22.898], [7.863, 4.098, 21.374], [1.943, 6.885, 15.096], [6.032, 7.679, 18.969], [5.937, 0.915, 18.775], [4.039, 4.312, 19.073], [2.614, 2.978, 21.079], [4.362, 2.657, 22.898], [9.595, 8.345, 18.701], [7.859, 0.218, 22.848], [9.602, 0.258, 20.889], [7.662, 9.145, 19.305], [5.881, 6.456, 17.354], [0.867, 2.656, 22.897], [2.61, 0.254, 20.887], [2.505, 6.262, 18.919], [6.24, 4.503, 13.152], [2.184, 8.12, 17.536], [2.654, 2.926, 18.453], [6.832, 4.517, 16.023], [10.09, 7.183, 17.007], [2.773, 5.229, 17.11], [0.865, 9.344, 21.372], [9.613, 8.232, 21.084], [6.11, 0.257, 20.888], [0.861, 0.215, 22.841], [4.364, 4.095, 21.371], [2.611, 5.504, 20.887], [9.935, 2.526, 17.583], [2.792, 0.076, 16.714], [6.114, 6.758, 22.473], [6.108, 5.507, 20.886], [5.069, 4.431, 17.033], [0.807, 9.488, 19.368], [8.19, 6.788, 18.654], [4.365, 0.215, 22.844], [9.136, 4.891, 16.893], [6.115, 8.231, 21.085], [3.959, 1.451, 18.966], [9.602, 5.508, 20.887], [8.07, 3.146, 17.316], [9.896, 0.95, 18.717], [9.614, 2.982, 21.084], [2.614, 1.508, 22.471], [7.853, 6.482, 16.483], [4.364, 5.464, 22.843], [7.884, 1.409, 18.652], [8.178, 4.103, 19.184], [1.116, 4.278, 19.163], [4.24, 4.705, 14.924], [4.227, 7.049, 19.369], [4.276, 0.76, 14.591], [0.739, 9.678, 12.263], [4.129, 1.011, 16.136], [8.916, 9.339, 15.052], [9.712, 9.928, 17.549], [0.996, 7.936, 16.199], [1.397, 4.257, 14.906], [8.429, 9.438, 13.304], [2.512, 5.272, 15.347], [8.946, 0.567, 15.35], [6.033, 2.891, 17.835]]}, "structure_after_r2SCAN": {"cell_angstrom": [10.5, 10.5, 28.0], "elements": "Si O O O O O O Si O Si O O Si O Si Si O O O O O O O Si O Si Si Si O Si O O Si O Si O O O Si Si O O O O O O Si Si O O O O O O Si Si O O O O O Si Si O O O O Si O Si O Si O Hf Hf O Hf Hf Hf O O Hf Hf O O Hf Hf O Hf O O O O O O O Hf O Hf Hf O O O Hf O O O O O O Hf O O Hf O O O Hf O O O Hf O O O Hf O Hf O O O O O O O Hf Hf O Hf Hf O O O O O O O O V Ge O Ge O O V O O", "tags": "0001010101010001011001101010100111000001011010011110001100101100101111101222212122212212112121222111122122112211111112222221122111212121122121111111111111111", "positions_angstrom": [[4.192, 7.309, 6.222], [10.113, 2.678, 6.898], [5.676, 0.878, 5.1], [4.456, 2.726, 12.931], [7.445, 2.252, 6.605], [3.895, 7.97, 11.945], [2.158, 2.069, 6.376], [4.82, 9.245, 11.452], [2.629, 6.923, 5.994], [8.93, 1.487, 14.087], [1.363, 6.406, 8.322], [2.333, 6.06, 10.819], [7.486, 5.762, 8.556], [6.693, 7.176, 8.443], [5.198, 10.013, 5.919], [8.521, 0.258, 9.741], [8.448, 8.192, 6.355], [7.793, 5.57, 10.135], [9.304, 7.615, 11.41], [10.499, 6.681, 5.955], [5.989, 3.708, 5.232], [3.275, 2.602, 10.71], [0.962, 8.128, 10.156], [3.377, 1.341, 7.172], [8.056, 8.434, 16.138], [1.363, 6.176, 6.695], [0.838, 0.838, 12.119], [5.959, 2.256, 5.982], [6.064, 9.353, 12.501], [1.162, 3.162, 7.058], [6.44, 9.789, 6.94], [9.103, 4.997, 12.281], [1.149, 6.551, 9.868], [9.835, 10.171, 10.443], [8.837, 1.728, 7.203], [5.156, 6.067, 5.862], [8.263, 9.516, 8.758], [6.666, 4.734, 7.602], [5.213, 7.354, 9.06], [9.106, 5.995, 11.039], [4.788, 8.552, 5.316], [4.179, 0.247, 11.516], [4.792, 6.204, 10.111], [4.737, 2.256, 7.082], [7.513, 0.324, 11.002], [1.644, 3.34, 8.614], [6.424, 5.077, 6.008], [7.391, 10.27, 12.554], [7.469, 1.174, 13.402], [2.213, 1.337, 12.832], [8.829, 2.915, 14.846], [8.926, 6.031, 7.873], [8.643, 1.626, 8.81], [3.774, 10.405, 6.588], [3.584, 1.684, 12.035], [4.853, 4.235, 13.292], [4.245, 7.67, 7.819], [7.83, 5.786, 5.507], [5.238, 8.765, 9.95], [1.404, 4.589, 6.371], [0.351, 8.84, 14.979], [10.409, 8.836, 11.147], [8.938, 6.659, 6.362], [8.978, 0.225, 6.59], [10.071, 1.474, 12.93], [2.813, 1.052, 8.669], [10.408, 5.606, 10.197], [2.126, 2.156, 9.659], [0.964, 1.524, 10.609], [3.773, 6.446, 11.374], [3.992, 5.375, 12.557], [8.029, 9.513, 7.148], [5.862, 0.335, 16.816], [9.906, 1.466, 22.409], [4.658, 9.3, 21.308], [1.159, 7.861, 22.832], [6.407, 1.464, 22.409], [8.147, 4.585, 13.899], [9.906, 6.716, 22.408], [5.007, 9.449, 19.072], [2.908, 8.183, 21.015], [8.156, 9.302, 21.311], [2.908, 6.712, 22.405], [0.869, 6.78, 19.227], [1.154, 5.42, 22.774], [1.157, 4.049, 21.306], [10.053, 5.207, 18.664], [8.152, 5.422, 22.781], [2.927, 10.099, 18.596], [3.909, 2.714, 16.607], [8.158, 2.615, 22.835], [1.719, 1.299, 18.696], [6.407, 2.935, 21.019], [8.487, 6.349, 14.551], [8.158, 7.864, 22.835], [4.656, 7.861, 22.834], [8.156, 4.052, 21.309], [2.092, 6.746, 15.029], [6.309, 7.632, 18.911], [6.213, 0.871, 18.709], [4.314, 4.272, 19.007], [2.907, 2.932, 21.014], [4.655, 2.612, 22.833], [9.883, 8.281, 18.647], [8.152, 0.173, 22.783], [9.895, 0.213, 20.824], [7.955, 9.097, 19.247], [6.133, 6.386, 17.326], [1.16, 2.611, 22.833], [2.903, 0.208, 20.823], [2.787, 6.217, 18.855], [6.397, 4.457, 13.088], [2.443, 8.05, 17.442], [2.925, 2.874, 18.409], [7.064, 4.482, 15.954], [10.336, 7.105, 16.97], [3.012, 5.155, 17.06], [1.158, 9.299, 21.307], [9.906, 8.187, 21.02], [6.402, 0.212, 20.823], [1.154, 0.17, 22.776], [4.657, 4.05, 21.306], [2.904, 5.458, 20.822], [10.21, 2.438, 17.464], [3.069, 0.023, 16.665], [6.407, 6.713, 22.408], [6.401, 5.461, 20.822], [5.33, 4.379, 16.986], [1.099, 9.428, 19.306], [8.454, 6.727, 18.61], [4.658, 0.17, 22.779], [9.387, 4.826, 16.838], [6.408, 8.186, 21.02], [4.245, 1.409, 18.919], [9.895, 5.462, 20.822], [8.35, 3.072, 17.217], [10.173, 0.896, 18.632], [9.907, 2.937, 21.02], [2.907, 1.463, 22.406], [8.091, 6.418, 16.439], [4.657, 5.419, 22.778], [8.167, 1.357, 18.589], [8.479, 4.029, 19.13], [1.381, 4.21, 19.113], [4.464, 4.639, 14.888], [4.503, 7.016, 19.323], [4.52, 0.724, 14.534], [0.786, 9.69, 12.251], [4.402, 0.959, 16.086], [9.116, 9.269, 15.034], [10.017, 9.855, 17.486], [1.224, 7.86, 16.131], [1.657, 4.085, 14.893], [8.533, 9.354, 13.318], [2.726, 5.16, 15.304], [9.145, 0.495, 15.336], [6.312, 2.839, 17.769]]}, "run_times": ["melt and quench of 2 cells with the learned potential PET-MAD, 64 runs (157 atoms): 1,964 to 4,456 s each on 4 vCPUs (AMD EPYC, Intel Xeon).", "r²SCAN relaxation, 128 runs (157 atoms): 90 to 927 s each on 16 vCPUs (AMD EPYC, Intel Xeon).", "HSE06 single point, 4 runs (157 atoms): 409 to 701 s each on 16 vCPUs (AMD EPYC)."]}